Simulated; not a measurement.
{"formula": "La2Zn3Ge", "space_group": "Fmmm", "property": "relaxed structure and formation energy", "method": {"name": "r²SCAN", "program": "dft", "known_error": "On alloys and other crystals with few anions or none in our tests, it missed measured formation enthalpies by 0.05 eV per atom and volumes by 1.5% on average. Its competing phases and elements may have used any of our builds. Put on one zero, their energies agreed within 0.13 meV per atom in nine of ten, but about one magnetic run in fifty ended in another state."}, "notes": ["A learned potential took the relaxation's first steps, and DFT finished it. No distortion of lower symmetry was looked for, except any that an order of spins or orbitals brings, so the crystal may be unstable against one.", "The hull is built from a list of measured and predicted phases of these elements, in the same method. Most of those were relaxed by a learned potential and then loosely by DFT, which in a few left the potential's cell as it was.", "The states at the Fermi level are averaged over about 0.1 eV.", "A label such as La1 counts that element's sites, in the structure's order.", "The formation energy is relative to double hcp La, hcp Zn and diamond Ge.", "Our list of phases has no other structure of this formula, so none was compared."], "caution": "Some of these results are doubtful; see the notes after them.", "structure": {"cell": {"a": 8.083, "b": 8.909, "c": 15.365}, "sites": [["La", "8f", 0.25, 0.25, 0.25], ["La", "8g", 0.2465, 0, 0], ["Zn", "8i", 0, 0, 0.1664], ["Zn", "16m", 0, 0.249, 0.4173], ["Ge", "8i", 0, 0, 0.3335]], "relaxed_in": "r²SCAN", "before_relaxation": {"source": "a calculated one from the Alexandria database", "space_group": "Fmmm", "cell": {"a": 7.948, "b": 9, "c": 15.558}, "sites": [["La", "8f", 0.25, 0.25, 0.25], ["La", "8g", 0.2448, 0, 0], ["Zn", "8i", 0, 0, 0.1664], ["Zn", "16m", 0, 0.2483, 0.4173], ["Ge", "8i", 0, 0, 0.3337]]}}, "values": {"formation_energy_eV_per_atom": -0.58, "energy_above_hull_meV_per_atom": 25, "cohesive_energy_eV_per_atom": 3.27, "band_gap_eV": 0.0, "states_at_fermi_level_per_eV_per_atom": 0.56, "unenhanced_sommerfeld_coefficient_mJ_per_K2_per_mol_of_atoms": 1.32, "density_g_per_cm3": 6.56, "volume_Å3_per_atom": 23.05, "magnetic_order": "ferromagnetic", "kind_of_order_is_decided_in_this_method": true, "net_moment_μB_per_formula_unit": 0.84, "dimensions_of_bonding": 3, "is_polar": false, "nearest_neighbours_Å": {"Zn–Zn": 2.54, "Zn–Ge": 2.57, "La–Zn": 3.24, "La–Ge": 3.27}, "neighbours": {"La1": "4 Ge at 3.27 Å and 8 Zn at 3.27 Å", "La2": "10 Zn (2 at 3.24, 4 at 3.25 and 4 at 3.28 Å), 2 Ge at 3.28 Å and 2 La at 3.99 and 4.10 Å", "Zn1": "1 Ge at 2.57 Å, 2 Zn at 2.58 Å and 6 La (2 at 3.24 and 4 at 3.27 Å)", "Zn2": "2 Zn at 2.54 and 2.58 Å, 1 Ge at 2.57 Å and 6 La (2 at 3.25, 2 at 3.27 and 2 at 3.28 Å)", "Ge": "3 Zn at 2.57 Å and 6 La (4 at 3.27 and 2 at 3.28 Å)"}, "lowest_mixture_of_other_formulas": [{"formula": "La2Zn5Ge", "space_group": "Cmcm", "share_of_atoms": 0.606, "formation_energy_eV_per_atom": -0.537, "structure_is_by_analogy": true}, {"formula": "La4Ge3", "space_group": "I-43d", "share_of_atoms": 0.212, "formation_energy_eV_per_atom": -0.974, "structure_is_by_analogy": true}, {"formula": "LaZn2", "space_group": "Imma", "share_of_atoms": 0.182, "formation_energy_eV_per_atom": -0.4, "structure_is_from": "the Materials Project"}], "energy_above_that_mixture_meV_per_atom": 25}, "notes_on_the_results": {"notes": ["The relaxed crystal is itself among the listed phases, one from Alexandria.", "DFT often gives a metal weak moments that the real one lacks, so this one's may not be real."]}, "run_times": {"relaxation_and_ground_state": ["The learned potential PET-MAD, first guess at the structure, which DFT may not use (12 atoms): 11 s on 4 vCPUs (Intel Xeon).", "r²SCAN single point, 11 runs: from 16 s (12 atoms, 128 k-points, light settings) to 3.7 min (24 atoms, 72 k-points, spin-polarised, light settings) on 4 vCPUs, summing to 11 min.", "r²SCAN single point (12 atoms, 128 k-points, spin-polarised, light settings): 3 s on one H100 GPU.", "r²SCAN relaxation (12 atoms, 147 k-points, spin-polarised, 6 steps): 5 s on one H100 GPU.", "r²SCAN single point with band energies (12 atoms, 360 k-points, bands at 137 k-points, spin-polarised): 27 s on 16 vCPUs (AMD EPYC).", "Together these used 51 vCPU-minutes and 8 s of an H100."]}}